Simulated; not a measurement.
{"formula": "Ti6ZnAs2", "space_group": "P-62m", "property": "electric field gradients and quadrupole couplings", "method": {"name": "r²SCAN", "program": "dft", "known_error": "In our tests on 74 crystals, 83 quadrupole couplings of various elements lay typically 10% from the measured ones, and within 25% four times in five, though small ones can be far off."}, "notes": ["The gradients are for atoms at rest. Vzz is the tensor's principal value of largest size. A coupling is the size of eQVzz/h, for the isotope's tabulated quadrupole moment Q (Stone, IAEA, INDC(NDS)-0833, 2021). A site's number counts its element's sites in the structure's order."], "caution": "Some of these results are doubtful; see the notes after them.", "structure": {"cell": {"a": 6.883, "c": 3.519}, "sites": [["Ti", "3f", 0.411, 0, 0], ["Ti", "3g", 0.7453, 0, 0.5], ["Zn", "1a", 0, 0, 0], ["As", "2d", "1/3", "2/3", 0.5]], "relaxed_in": "r²SCAN", "starting_structure": "a calculated one from the Alexandria database"}, "values": {"sites": {"Ti1": {"Vzz_1e21_V_per_m2": -4.51, "asymmetry": 0.36, "isotope": "49Ti", "quadrupole_coupling_size_MHz": 26.9, "highest_NQR_line_MHz": 5.69}, "Ti2": {"Vzz_1e21_V_per_m2": 1.71, "asymmetry": 0.9, "isotope": "49Ti", "quadrupole_coupling_size_MHz": 10.2, "highest_NQR_line_MHz": 2.0}, "Zn": {"Vzz_1e21_V_per_m2": -1.8, "asymmetry": 0.0, "isotope": "67Zn", "quadrupole_coupling_size_MHz": 5.32, "highest_NQR_line_MHz": 1.6}, "As": {"Vzz_1e21_V_per_m2": 3.31, "asymmetry": 0.0, "Vzz_axis": "along c", "isotope": "75As", "quadrupole_coupling_size_MHz": 24.9, "highest_NQR_line_MHz": 12.5}}}, "ground_state": {"method": "r²SCAN", "program": "dft", "energy_above_hull_meV_per_atom": 39, "magnetic_order": "none"}, "notes_on_the_results": {"notes": ["By Löwdin's projections, As's p orbital along the axis of Vzz holds 1.31 electrons, and the two across it 1.36 each on average. These counts move charge from anions to cations, so they compare only between sites with like neighbours, and to about 0.03 electron. In our tests an imbalance of under 0.2 electron followed the gradient poorly.", "At Ti1, Ti2 and Zn, a coarser mesh of k-points may change the gradient by up to a quarter, or by 0.04 × 10²¹ V/m² where it is small.", "Where the asymmetry is near 1, Vzz's sign and axis say little."]}, "run_times": {"this_property": ["r²SCAN single point with electric field gradients (9 atoms, 3,312 k-points): 20 s on 16 vCPUs (AMD EPYC).", "r²SCAN single point with electric field gradients (9 atoms, 1,800 k-points): 43 s on 4 vCPUs (AMD EPYC).", "r²SCAN single point (9 atoms, 686 k-points): 36 s on 4 vCPUs (AMD EPYC).", "Together these used 11 vCPU-minutes."]}}